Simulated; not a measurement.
{"material": "amorphous MgAl₂O₄", "defect": "O vacancy", "method": "These results are calculated by density functional theory, in the hybrid HSE06 unless a key names another functional. The film is modelled by 6 periodic cells, with no surface, which were chosen from 8 for a low energy and a wide gap. First the learned potential PET-MAD-S 1.6 quenched them from the melt at about 60 K/ps, with springs to keep hot anions from pairing. r²SCAN then aged each by keeping whichever of over 100 local disturbances lowered it, and r²SCAN+rVV10 relaxed it to zero stress. Plain r²SCAN then relaxed its atoms once more. Each site is a random O atom of a cell. The film only relaxes about the defect, and isn't melted or annealed with it. The search can move the defect by a bond or more, and to another place at each charge. Our plane-wave PAW DFT code relaxed each charge at fixed volume and spin, first in r²SCAN (500 eV) from distorted starts and from the neighbouring charges' structures, and then in HSE06 (450 eV) from the best of those, at the k-point (¼, ¼, ¼), with Γ too for the band edges. Spin–orbit coupling and zero-point motion are left out. Charged cells have Kumagai and Oba's correction, and vertical levels that of Gake et al., both in our own code, with the film's dielectric constants from perturbation theory in r²SCAN, at Γ in one to three of its cells.", "known_error": "In our tests, mostly on vacancies, H and main-group guests in oxides and nitrides, a site's thermodynamic level in HSE06 moved by 0.05 eV in VASP at the same structures (root mean square), by 0.2 in a cell four times as large, and by 0.2 with 60% more starts, which moved a mean of six sites by 0.1. Most hardly moved, and a few by 1 eV or more. Those starts moved HSE06's vertical levels by 0.4 eV, and formation energies in both HSE06 and r²SCAN by 0.2, apart from two sites in Si₃N₄. Where we compared them, HSE06's gaps of such cells lay from about 1.5 eV under measured ones (SiO₂ and AlN) to about 1 over (Nb₂O₅), so whether a level near an edge is in a real film's gap isn't settled.", "check_against_measurements": "In HSE06, eleven vertical levels in amorphous oxides were 0.9 eV from measured absorption, photoemission and detrapping energies (root mean square), which misses our bar of 0.6, though an absorption also has the attraction that these leave out. The error in a change was 1.2 eV, against 2.1 for predicting none. HSE06's thermodynamic levels in two silicate glasses failed against redox potentials in melts: under 80% of pairs were in order, and changes were worse than predicting none. A melt compensates each charge and these cells don't, and the errors follow the defect's charge, by about 1 eV for each unit.", "definitions": "A level is the Fermi level at which two relaxed charges are equal in energy, whatever barrier lies between them. A vertical level keeps the atoms of its first charge, and has no attraction between electron and hole. Each method's edges are its own highest filled and lowest empty levels of the same cell with nothing added. They can be tail states, and they and the film's own traps can lie on the miscoordinated atoms that a fast quench leaves. U is the level at which a charge gains an electron less that at which it loses one. It is given only at sites where every carrier is on or beside the defect, so its mean needn't be the difference of the mean levels. A carrier counts as spread if under about half of it lies in a sphere of 15 atoms' volume. So small a cell can't hold a shallow, hydrogen-like state. A state with no unpaired electron is spin-restricted. Each method has its own state of each charge, which is the lowest that it found, except that one with a spread carrier has to be 0.7 eV lower to count, and one with a carrier trapped elsewhere 0.5 eV. Charges that weren't tried can be lower, as the film itself can trap further carriers. A bond is any contact within 0.45 Å of the covalent radii's sum that no third atom bridges at over 80°. Formation energies have the Fermi level at the method's own valence edge, and exchange atoms with O₂ molecules. They leave out what the glass itself gained, where undoing the defect shows a gain. That as first relaxed is of the vacancy where it was made, with no search.", "charges_tried": ["+2", "+1", "0", "−1", "−2"], "sites": 6, "levels": [{"charges": "+2/+1", "above_valence_edge_in_hse06_ev": {"mean": 3.94, "standard_deviation": 0.53, "sites": 6}, "below_conduction_edge_in_hse06_ev": {"mean": 1.24, "standard_deviation": 0.44, "sites": 6}, "above_valence_edge_by_site_in_hse06_ev": [4.56, 4.22, 3.43, 3.33, 4.44, 3.66], "above_valence_edge_in_r2scan_ev": {"mean": 3.0, "standard_deviation": 0.53, "sites": 6}}, {"charges": "+1/0", "above_valence_edge_in_hse06_ev": {"mean": 3.33, "standard_deviation": 0.3, "sites": 6}, "below_conduction_edge_in_hse06_ev": {"mean": 1.85, "standard_deviation": 0.22, "sites": 6}, "above_valence_edge_by_site_in_hse06_ev": [3.55, 3.51, 3.18, 3.14, 3.68, 2.9], "above_valence_edge_in_r2scan_ev": {"mean": 2.55, "standard_deviation": 0.31, "sites": 6}}, {"charges": "0/−1", "above_valence_edge_in_hse06_ev": {"mean": 5.43, "standard_deviation": 0.44, "sites": 6}, "below_conduction_edge_in_hse06_ev": {"mean": -0.26, "standard_deviation": 0.36, "sites": 6}, "above_valence_edge_by_site_in_hse06_ev": [5.88, 5.52, 5.48, 4.72, 5.83, 5.16], "above_valence_edge_where_all_carriers_are_on_or_beside_the_defect_in_hse06_ev": {"mean": 5.49, "standard_deviation": 0.46, "sites": 5}, "above_valence_edge_in_r2scan_ev": {"mean": 4.54, "standard_deviation": 0.44, "sites": 6}, "notes_on_hse06": ["At 5 of the 6 sites it lies above the conduction edge, so charge −1 is at best metastable.", "At 1 of the 6 sites a carrier lies mainly on the film's atoms beyond the defect's first neighbours at charge −1, in a trap that the film has anyway or that the defect made, or the defect has moved."]}, {"charges": "−1/−2", "above_valence_edge_in_hse06_ev": {"mean": 5.08, "standard_deviation": 0.5, "sites": 6}, "below_conduction_edge_in_hse06_ev": {"mean": 0.1, "standard_deviation": 0.58, "sites": 6}, "above_valence_edge_by_site_in_hse06_ev": [4.64, 4.92, 5.73, 5.37, 4.42, 5.37], "above_valence_edge_where_all_carriers_are_on_or_beside_the_defect_in_hse06_ev": {"mean": 5.17, "standard_deviation": 0.48, "sites": 4}, "above_valence_edge_in_r2scan_ev": {"mean": 4.28, "standard_deviation": 0.5, "sites": 6}, "notes_on_hse06": ["At 3 of the 6 sites it lies above the conduction edge, so charge −2 is at best metastable.", "At 1 of the 6 sites a carrier lies mainly on the film's atoms beyond the defect's first neighbours at charge −2, in a trap that the film has anyway or that the defect made, or the defect has moved.", "At 1 of the 6 sites a carrier lies mainly on the film's atoms beyond the defect's first neighbours at charge −1 and −2, in a trap that the film has anyway or that the defect made, or the defect has moved."]}, {"charges": "+2/0", "above_valence_edge_in_hse06_ev": {"mean": 3.63, "standard_deviation": 0.4, "sites": 6}, "below_conduction_edge_in_hse06_ev": {"mean": 1.54, "standard_deviation": 0.31, "sites": 6}, "above_valence_edge_by_site_in_hse06_ev": [4.05, 3.87, 3.31, 3.23, 4.06, 3.28], "above_valence_edge_in_r2scan_ev": {"mean": 2.78, "standard_deviation": 0.41, "sites": 6}}, {"charges": "0/−2", "above_valence_edge_in_hse06_ev": {"mean": 5.25, "standard_deviation": 0.19, "sites": 6}, "below_conduction_edge_in_hse06_ev": {"mean": -0.08, "standard_deviation": 0.23, "sites": 6}, "above_valence_edge_by_site_in_hse06_ev": [5.26, 5.22, 5.6, 5.05, 5.13, 5.27], "above_valence_edge_where_all_carriers_are_on_or_beside_the_defect_in_hse06_ev": {"mean": 5.28, "standard_deviation": 0.23, "sites": 4}, "above_valence_edge_in_r2scan_ev": {"mean": 4.41, "standard_deviation": 0.21, "sites": 6}, "notes_on_hse06": ["At 2 of the 6 sites it lies above the conduction edge, so charge −2 is at best metastable.", "At 2 of the 6 sites a carrier lies mainly on the film's atoms beyond the defect's first neighbours at charge −2, in a trap that the film has anyway or that the defect made, or the defect has moved."]}], "vertical_levels": [{"from_charge": "+1", "to_charge": "+2", "above_valence_edge_in_hse06_ev": {"mean": 1.39, "standard_deviation": 0.51, "sites": 6}, "below_conduction_edge_in_hse06_ev": {"mean": 3.78, "standard_deviation": 0.54, "sites": 6}, "above_valence_edge_by_site_in_hse06_ev": [1.72, 1.07, 0.73, 1.04, 1.85, 1.94]}, {"from_charge": "+1", "to_charge": "0", "above_valence_edge_in_hse06_ev": {"mean": 5.0, "standard_deviation": 0.27, "sites": 6}, "below_conduction_edge_in_hse06_ev": {"mean": 0.18, "standard_deviation": 0.28, "sites": 6}, "above_valence_edge_by_site_in_hse06_ev": [5.18, 4.98, 4.55, 4.92, 5.34, 5.02], "notes_on_hse06": ["At 2 of the 6 sites it lies within the conduction band."]}, {"from_charge": "0", "to_charge": "+1", "above_valence_edge_in_hse06_ev": {"mean": 1.57, "standard_deviation": 0.4, "sites": 6}, "below_conduction_edge_in_hse06_ev": {"mean": 3.6, "standard_deviation": 0.31, "sites": 6}, "above_valence_edge_by_site_in_hse06_ev": [1.85, 1.92, 1.48, 0.95, 1.93, 1.31]}, {"from_charge": "0", "to_charge": "−1", "above_valence_edge_in_hse06_ev": {"mean": 5.93, "sites": 1}, "below_conduction_edge_in_hse06_ev": {"mean": -0.86, "sites": 1}, "above_valence_edge_by_site_in_hse06_ev": [null, null, null, 5.93, null, null], "notes_on_hse06": ["At 5 of the 6 sites there is no value, as a carrier lay away from the defect, the orbital nearest the gap wasn't the defect's, the changed state wasn't found on it, or a calculation failed. The mean leaves such sites out.", "At 1 of the 6 sites it lies within the conduction band."]}, {"from_charge": "−1", "to_charge": "0", "above_valence_edge_in_hse06_ev": {"mean": 3.49, "standard_deviation": 0.69, "sites": 5}, "below_conduction_edge_in_hse06_ev": {"mean": 1.72, "standard_deviation": 0.78, "sites": 5}, "above_valence_edge_by_site_in_hse06_ev": [2.43, 3.41, 4.22, 3.41, 3.97, null], "notes_on_hse06": ["At 1 of the 6 sites there is no value, as a carrier lay away from the defect, the orbital nearest the gap wasn't the defect's, the changed state wasn't found on it, or a calculation failed. The mean leaves such sites out."]}, {"from_charge": "−1", "to_charge": "−2", "above_valence_edge_in_hse06_ev": {"mean": 6.29, "standard_deviation": 0.25, "sites": 3}, "below_conduction_edge_in_hse06_ev": {"mean": -1.04, "standard_deviation": 0.34, "sites": 3}, "above_valence_edge_by_site_in_hse06_ev": [6.0, 6.47, null, 6.4, null, null], "notes_on_hse06": ["At 3 of the 6 sites it lies within the conduction band.", "At 3 of the 6 sites there is no value, as a carrier lay away from the defect, the orbital nearest the gap wasn't the defect's, the changed state wasn't found on it, or a calculation failed. The mean leaves such sites out."]}, {"from_charge": "−2", "to_charge": "−1", "above_valence_edge_in_hse06_ev": {"mean": 3.66, "standard_deviation": 0.76, "sites": 4}, "below_conduction_edge_in_hse06_ev": {"mean": 1.57, "standard_deviation": 0.89, "sites": 4}, "above_valence_edge_by_site_in_hse06_ev": [3.19, 2.84, 4.4, 4.19, null, null], "notes_on_hse06": ["At 2 of the 6 sites there is no value, as a carrier lay away from the defect, the orbital nearest the gap wasn't the defect's, the changed state wasn't found on it, or a calculation failed. The mean leaves such sites out."]}], "u_by_charge_in_hse06_ev": {"+1": {"mean": -0.61, "standard_deviation": 0.32, "sites": 6}, "0": {"mean": 2.07, "standard_deviation": 0.3, "sites": 5}, "−1": {"mean": -0.24, "standard_deviation": 0.85, "sites": 4}}, "neutral_formation_energy_as_first_relaxed_in_hse06_ev": {"mean": 6.21, "standard_deviation": 0.24, "sites": 6}, "neutral_formation_energy_as_first_relaxed_in_r2scan_ev": {"mean": 6.51, "standard_deviation": 0.24, "sites": 6}, "states_in_hse06": [{"charge": "+2", "sites_where_it_is_the_lowest_of_the_charges_tried_somewhere_in_the_gap": 6, "sites_by_unpaired_electrons": {"0": 6}, "formation_energy_in_hse06_ev": {"mean": -1.14, "standard_deviation": 0.82, "sites": 6}, "formation_energy_in_r2scan_ev": {"mean": 0.86, "standard_deviation": 0.83, "sites": 6}}, {"charge": "+1", "sites_by_where_its_carriers_lie": {"on or beside the defect": 6}, "sites_where_it_is_the_lowest_of_the_charges_tried_somewhere_in_the_gap": 0, "sites_by_unpaired_electrons": {"1": 6}, "sites_by_element_with_most_spin": {"Al": 5, "Mg": 1}, "formation_energy_in_hse06_ev": {"mean": 2.8, "standard_deviation": 0.37, "sites": 6}, "formation_energy_in_r2scan_ev": {"mean": 3.86, "standard_deviation": 0.37, "sites": 6}}, {"charge": "0", "sites_by_where_its_carriers_lie": {"on or beside the defect": 6}, "sites_where_it_is_the_lowest_of_the_charges_tried_somewhere_in_the_gap": 6, "sites_by_unpaired_electrons": {"0": 6}, "formation_energy_in_hse06_ev": {"mean": 6.12, "standard_deviation": 0.22, "sites": 6}, "formation_energy_in_r2scan_ev": {"mean": 6.42, "standard_deviation": 0.23, "sites": 6}}, {"charge": "−1", "sites_by_where_its_carriers_lie": {"on or beside the defect": 5, "some trapped elsewhere in the film": 1}, "sites_where_it_is_the_lowest_of_the_charges_tried_somewhere_in_the_gap": 1, "sites_by_unpaired_electrons": {"1": 6}, "sites_by_element_with_most_spin": {"Al": 4, "Mg": 2}, "formation_energy_in_hse06_ev": {"mean": 11.56, "standard_deviation": 0.51, "sites": 6}, "formation_energy_in_r2scan_ev": {"mean": 10.96, "standard_deviation": 0.52, "sites": 6}}, {"charge": "−2", "sites_by_where_its_carriers_lie": {"on or beside the defect": 4, "some trapped elsewhere in the film": 2}, "sites_where_it_is_the_lowest_of_the_charges_tried_somewhere_in_the_gap": 3, "sites_by_unpaired_electrons": {"0": 6}, "formation_energy_in_hse06_ev": {"mean": 16.63, "standard_deviation": 0.49, "sites": 6}, "formation_energy_in_r2scan_ev": {"mean": 15.24, "standard_deviation": 0.52, "sites": 6}}], "film": {"cells": 6, "atoms_in_a_cell": {"Al": 30, "Mg": 15, "O": 60}, "atoms_of_all_its_cells_by_number_of_bonds_in_r2scan": {"Al": {"4": 115, "5": 57, "6": 8}, "Mg": {"4": 20, "5": 57, "6": 13}, "O": {"2": 4, "3": 202, "4": 148, "5": 6}}, "density_in_r2scan_rvv10_g_per_cm3": 3.08, "static_dielectric_constant_in_r2scan": 8.49, "electronic_dielectric_constant_in_r2scan": 2.8, "gap_in_hse06_ev": 5.17, "gap_in_r2scan_ev": 4.1, "cells_found_to_trap_one_hole_stably_with_nothing_added_in_hse06": "6 of 6", "level_of_that_hole_above_valence_edge_in_hse06_ev": {"mean": 0.69, "standard_deviation": 0.19, "sites": 6}, "cells_found_to_trap_one_electron_stably_with_nothing_added_in_hse06": "1 of 6"}, "run_times": ["a batch of r²SCAN relaxations in our DFT code, 184 runs (104 to 105 atoms): 10 to 864 s each on 16 vCPUs (AMD EPYC, Intel Xeon).", "a batch of r²SCAN single points in our DFT code, 6 runs (105 atoms): 8 to 11 s each on 16 vCPUs (AMD EPYC).", "a batch of HSE06 relaxations in our DFT code, 47 runs (2 to 105 atoms): 22 to 665 s each on 16 vCPUs (AMD EPYC).", "a batch of HSE06 single points in our DFT code, 12 runs (104 to 105 atoms): 19 to 681 s each on 16 vCPUs (AMD EPYC)."]}